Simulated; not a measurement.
{"material": "amorphous Hf₀.₆Sc₀.₄O₁.₈ on Si", "family": "amorphous insulators on silicon, germanium and other cubic channels", "design": {"channel": "Si", "host": "Hf", "guest": "Sc", "share": 0.4, "nitrogen": 0}, "what": "one periodic stack of amorphous Hf₀.₆Sc₀.₄O₁.₈ and Si(001), with two interfaces", "formula": "Hf24Sc16O88Si88", "method": "A stack is periodic, with two abrupt interfaces on Si(001), and has no native oxide, interlayer, hydrogen or fixed charge. The insulator has just enough extra anions to take the electrons of the faces' cut bonds. The insulator was melted and quenched between the faces by the learned potential PET-MAD, with every mass set to 25 u, under restraints that keep the channel whole, its back bonds free of anions, the anions apart and the film unpolarised. Then r²SCAN relaxed it for up to about eight steps at one k-point, with the channel's inner planes held, and lined up the two sides by the potentials at their atoms. The insulator's edges are medians over 6 cells of the glass alone, which PET-MAD quenched and r²SCAN relaxed. They are from PBE0 with 1/ε∞ of exact exchange, in one snapshot of PET-MAD's zero-point and 300 K vibrations. The channel's edges are HSE06's at r²SCAN's lattice, with the valence edge raised as spin–orbit coupling raises r²SCAN's. The code is our DFT code, but for the channel's lattice and spin–orbit shift and the glass's ε∞, which are VASP's.", "check_against_measurements": {"summary": "This method failed its check, against internal photoemission from one group on 12 channels and photoemission from seven groups on silicon. Between channels, a change in the insulator's conduction edge over the channel's valence edge was 0.68 eV off (root mean square), where 0.5 was allowed and predicting no change gives 0.70. A change of insulator was 0.69 eV off for electrons, against 0.64, and 0.87 for holes, against 0.92. Without silica, both were about twice as far off as predicting no change. Against internal photoemission, the conduction edges of insulators other than silica lay 0.5 eV too low on silicon, on average, and 0.5 eV too high on germanium. Barriers for holes were 0.7 eV too high on average, and Al₂O₃'s and HfO₂'s on silicon 0.9 to 2.3 eV too high. Nine of the alloy channels weren't compared, SiGe among them. The channel's gap, which the barrier for electrons subtracts, is unchecked, as are the density, the permittivity and the bonds.", "properties": {}}, "caveats": ["The potential feels no long-range field, and it sets where the ions near the interface end up, and so the interface's dipole. Melting eight pairs again in r²SCAN moved their mean barriers by up to 0.7 eV, and the standard errors leave that out.", "A stack has a gap if r²SCAN gives it over 0.3 eV at its one k-point. The others are averaged in, and the mean is unsound if they are the majority.", "By our own rule, a cell is partly crystallised if its cations' strongest Bragg peak is over half a perfect crystal's. Glassy ones have 0.15 to 0.4 of it, and some lie between.", "The hybrid's gaps of these glasses can miss those of real films by about 2 eV either way. Silica's is 9.9 eV against a measured 8.9 (Afanas'ev and Stesmans, 2000)."], "against_photoemission": "This very pair wasn't compared. In the check's HfO₂ on Si, the insulator's conduction edge over the channel's valence edge is 0.65 eV below the median of 3 series of measurements (whose values span 0.1 eV), and the barrier for holes is 1.12 eV above the median of 6 series of measurements (whose values span 0.6 eV). In the check's Hf₀.₇Si₀.₃O₂ on Si, the insulator's conduction edge over the channel's valence edge is 0.37 eV below the median of 2 series of measurements (whose values span 0.5 eV), and the barrier for holes is 1.20 eV above the median of 2 series of measurements (whose values span 0.6 eV). In the check's Hf₀.₉Si₀.₁O₂ on Si, the insulator's conduction edge over the channel's valence edge is 0.25 eV below one group's measured value, and the barrier for holes is 0.63 eV above one group's measured value. This design may miss by another amount.", "this_stack": {"electron_barrier_ev": 1.678, "hole_barrier_ev": 3.278, "r2scan_gap_at_one_k_point_ev": 1.29}, "mean_of_all_stacks": {"electron_barrier_ev": 1.491, "hole_barrier_ev": 3.466, "percent_with_a_gap": 100.0}, "partly_crystallised": false, "strongest_bragg_peak_of_the_cations": 0.316, "mean_atom_of_the_channel_faces": {"bonds_to_insulator_anions": 2.0, "bonds_to_insulator_cations": 0.0, "bonds_along_the_face": 0.0, "share_with_under_four_bonds": 0.0}, "largest_force_left_ev_angstrom": 0.107, "quench_ps": 13.8, "structure_from_learned_potential": {"lattice_angstrom": [[10.88, 0.0, 0.0], [0.0, 10.88, 0.0], [0.0, 0.0, 29.899]], "sites_fractional": [["Si", 0.9874, 0.981, 0.4599], ["Si", 0.2689, 0.2748, 0.4534], ["Si", 0.9864, 0.4619, 0.4544], ["Si", 0.2784, 0.7622, 0.4586], ["Si", 0.4819, 0.9729, 0.4574], ["Si", 0.7666, 0.2701, 0.4558], ["Si", 0.4794, 0.4836, 0.4528], ["Si", 0.789, 0.7665, 0.451], ["Si", 0.1268, 0.3688, 0.4059], ["Si", 0.3786, 0.1225, 0.4127], ["Si", 0.1294, 0.872, 0.4141], ["Si", 0.3781, 0.6284, 0.4081], ["Si", 0.6274, 0.3768, 0.4099], ["Si", 0.8792, 0.1245, 0.4128], ["Si", 0.6287, 0.8702, 0.4114], ["Si", 0.892, 0.6203, 0.4089], ["Si", 0.9979, 0.245, 0.3633], ["Si", 0.25, 0.0002, 0.3664], ["Si", 0.0087, 0.7519, 0.3643], ["Si", 0.2491, 0.5036, 0.3635], ["Si", 0.5011, 0.2489, 0.3652], ["Si", 0.75, 0.0024, 0.3659], ["Si", 0.5042, 0.7513, 0.3635], ["Si", 0.7526, 0.5032, 0.3647], ["Si", 0.125, 0.125, 0.3184], ["Si", 0.375, 0.375, 0.3184], ["Si", 0.125, 0.625, 0.3184], ["Si", 0.375, 0.875, 0.3184], ["Si", 0.625, 0.125, 0.3184], ["Si", 0.875, 0.375, 0.3184], ["Si", 0.625, 0.625, 0.3184], ["Si", 0.875, 0.875, 0.3184], ["Si", 0.0, 0.0, 0.2729], ["Si", 0.25, 0.25, 0.2729], ["Si", 0.0, 0.5, 0.2729], ["Si", 0.25, 0.75, 0.2729], ["Si", 0.5, 0.0, 0.2729], ["Si", 0.75, 0.25, 0.2729], ["Si", 0.5, 0.5, 0.2729], ["Si", 0.75, 0.75, 0.2729], ["Si", 0.125, 0.375, 0.2274], ["Si", 0.375, 0.125, 0.2274], ["Si", 0.125, 0.875, 0.2274], ["Si", 0.375, 0.625, 0.2274], ["Si", 0.625, 0.375, 0.2274], ["Si", 0.875, 0.125, 0.2274], ["Si", 0.625, 0.875, 0.2274], ["Si", 0.875, 0.625, 0.2274], ["Si", 0.0, 0.25, 0.1819], ["Si", 0.25, 0.0, 0.1819], ["Si", 0.0, 0.75, 0.1819], ["Si", 0.25, 0.5, 0.1819], ["Si", 0.5, 0.25, 0.1819], ["Si", 0.75, 0.0, 0.1819], ["Si", 0.5, 0.75, 0.1819], ["Si", 0.75, 0.5, 0.1819], ["Si", 0.125, 0.125, 0.1365], ["Si", 0.375, 0.375, 0.1365], ["Si", 0.125, 0.625, 0.1365], ["Si", 0.375, 0.875, 0.1365], ["Si", 0.625, 0.125, 0.1365], ["Si", 0.875, 0.375, 0.1365], ["Si", 0.625, 0.625, 0.1365], ["Si", 0.875, 0.875, 0.1365], ["Si", 0.9985, 0.0002, 0.0898], ["Si", 0.2495, 0.2514, 0.0889], ["Si", 0.0083, 0.4926, 0.0899], ["Si", 0.2495, 0.748, 0.0911], ["Si", 0.5084, 0.9902, 0.0904], ["Si", 0.7484, 0.2506, 0.0908], ["Si", 0.4975, 0.4998, 0.0876], ["Si", 0.7476, 0.7494, 0.0892], ["Si", 0.1286, 0.3705, 0.0368], ["Si", 0.3782, 0.117, 0.0498], ["Si", 0.1229, 0.8702, 0.0461], ["Si", 0.3677, 0.6274, 0.041], ["Si", 0.6228, 0.3697, 0.043], ["Si", 0.8707, 0.1242, 0.0442], ["Si", 0.6245, 0.8633, 0.0374], ["Si", 0.8758, 0.6175, 0.0492], ["Si", 0.9712, 0.2645, 0.9953], ["Si", 0.2665, 0.9835, 0.0045], ["Si", 0.0049, 0.731, 0.0028], ["Si", 0.2226, 0.532, 0.991], ["Si", 0.5143, 0.2154, 0.0019], ["Si", 0.7329, 0.0158, 0.9957], ["Si", 0.4618, 0.7697, 0.9909], ["Si", 0.7713, 0.4817, 0.0019], ["Sc", 0.1084, 0.7118, 0.5856], ["O", 0.1903, 0.2094, 0.5981], ["Sc", 0.3088, 0.8762, 0.8298], ["O", 0.6463, 0.6016, 0.6615], ["O", 0.1373, 0.7066, 0.6542], ["O", 0.2263, 0.9132, 0.5909], ["O", 0.1402, 0.8644, 0.795], ["O", 0.0303, 0.7463, 0.8785], ["O", 0.308, 0.6847, 0.8489], ["O", 0.2333, 0.924, 0.7025], ["O", 0.4603, 0.31, 0.7761], ["O", 0.8791, 0.877, 0.4684], ["Hf", 0.8364, 0.9294, 0.6132], ["O", 0.7457, 0.0507, 0.8557], ["O", 0.9957, 0.3419, 0.5864], ["Sc", 0.5296, 0.2934, 0.9023], ["Sc", 0.0844, 0.0177, 0.571], ["Hf", 0.6061, 0.0692, 0.8059], ["O", 0.1083, 0.4165, 0.6911], ["Hf", 0.684, 0.7838, 0.8175], ["O", 0.3678, 0.88, 0.4746], ["O", 0.4659, 0.9025, 0.6291], ["O", 0.2477, 0.9594, 0.8798], ["O", 0.6873, 0.0337, 0.5928], ["O", 0.5793, 0.6324, 0.8412], ["Hf", 0.3785, 0.2389, 0.6065], ["O", 0.5146, 0.5553, 0.5903], ["Hf", 0.8221, 0.8476, 0.7248], ["O", 0.2125, 0.3506, 0.7831], ["O", 0.2602, 0.5275, 0.936], ["O", 0.5114, 0.5442, 0.5018], ["O", 0.9596, 0.0749, 0.6189], ["Hf", 0.3235, 0.231, 0.8185], ["Hf", 0.6428, 0.64, 0.5428], ["O", 0.7405, 0.7548, 0.8855], ["O", 0.4287, 0.0912, 0.5755], ["Hf", 0.7124, 0.5663, 0.8946], ["O", 0.9791, 0.8647, 0.5768], ["O", 0.8504, 0.613, 0.8129], ["O", 0.4211, 0.7132, 0.6815], ["Hf", 0.1588, 0.3598, 0.5525], ["O", 0.8746, 0.3786, 0.9861], ["O", 0.5315, 0.0112, 0.5062], ["O", 0.8667, 0.8011, 0.6608], ["Hf", 0.1459, 0.0899, 0.9046], ["O", 0.7371, 0.9884, 0.6778], ["O", 0.9406, 0.7886, 0.9589], ["Sc", 0.6064, 0.1411, 0.547], ["O", 0.3732, 0.381, 0.4642], ["O", 0.3647, 0.8836, 0.9838], ["O", 0.8895, 0.549, 0.6863], ["Hf", 0.4028, 0.5904, 0.896], ["O", 0.9896, 0.2009, 0.9454], ["Hf", 0.5136, 0.2773, 0.7136], ["O", 0.8634, 0.3813, 0.4718], ["O", 0.0447, 0.0296, 0.5061], ["Sc", 0.2608, 0.5298, 0.8028], ["O", 0.2563, 0.6904, 0.5055], ["Sc", 0.6124, 0.427, 0.6268], ["Sc", 0.5697, 0.0488, 0.6468], ["Hf", 0.5464, 0.4627, 0.8074], ["O", 0.472, 0.7072, 0.9414], ["O", 0.2275, 0.2248, 0.8744], ["O", 0.1406, 0.1638, 0.7039], ["O", 0.0997, 0.6238, 0.9794], ["Sc", 0.5177, 0.5817, 0.7128], ["O", 0.6398, 0.4568, 0.7469], ["Hf", 0.3567, 0.5811, 0.5525], ["O", 0.5604, 0.2803, 0.5912], ["O", 0.9129, 0.2488, 0.8545], ["O", 0.4244, 0.5638, 0.7701], ["O", 0.6169, 0.1099, 0.9877], ["Hf", 0.2913, 0.8235, 0.6546], ["O", 0.1966, 0.0607, 0.9664], ["Hf", 0.1482, 0.0161, 0.7496], ["O", 0.531, 0.8991, 0.8212], ["Sc", 0.816, 0.6372, 0.6326], ["O", 0.198, 0.2511, 0.5001], ["O", 0.723, 0.5636, 0.9609], ["O", 0.0815, 0.5339, 0.8408], ["O", 0.727, 0.9404, 0.775], ["O", 0.5484, 0.4785, 0.9068], ["O", 0.2975, 0.0644, 0.7894], ["Hf", 0.9047, 0.4251, 0.836], ["O", 0.8835, 0.8528, 0.8245], ["Hf", 0.0224, 0.7119, 0.8081], ["O", 0.9392, 0.9882, 0.7409], ["O", 0.7765, 0.1705, 0.7816], ["Hf", 0.8317, 0.1608, 0.9051], ["O", 0.6936, 0.7148, 0.751], ["O", 0.9542, 0.6141, 0.5881], ["O", 0.7975, 0.9955, 0.9456], ["Hf", 0.7769, 0.1449, 0.7156], ["O", 0.7112, 0.7594, 0.5935], ["O", 0.9332, 0.4162, 0.7689], ["Sc", 0.9076, 0.4696, 0.5537], ["O", 0.342, 0.3862, 0.5653], ["O", 0.4727, 0.4239, 0.674], ["Hf", 0.8975, 0.0481, 0.81], ["Hf", 0.8896, 0.8585, 0.8999], ["O", 0.7406, 0.5036, 0.5794], ["O", 0.1459, 0.6178, 0.7609], ["Hf", 0.0655, 0.593, 0.7009], ["Sc", 0.8051, 0.5527, 0.7478], ["O", 0.7083, 0.2179, 0.501], ["O", 0.4284, 0.1703, 0.6667], ["O", 0.752, 0.6832, 0.4941], ["O", 0.9467, 0.7185, 0.7423], ["O", 0.1803, 0.5413, 0.5699], ["Sc", 0.0411, 0.23, 0.6465], ["O", 0.4967, 0.1782, 0.8466], ["O", 0.444, 0.2616, 0.9577], ["O", 0.714, 0.4282, 0.8412], ["O", 0.0464, 0.4749, 0.5045], ["O", 0.897, 0.5124, 0.8978], ["Sc", 0.4017, 0.9087, 0.5592], ["Sc", 0.0641, 0.5879, 0.9056], ["O", 0.5061, 0.7602, 0.5472], ["O", 0.6707, 0.2565, 0.6769], ["O", 0.3857, 0.4338, 0.8475], ["O", 0.9193, 0.2436, 0.6977], ["O", 0.3292, 0.7124, 0.5974], ["Sc", 0.5296, 0.7204, 0.6247], ["Hf", 0.0672, 0.3001, 0.7438], ["O", 0.5799, 0.1118, 0.7387], ["O", 0.9787, 0.0208, 0.8795], ["O", 0.6977, 0.2662, 0.9185], ["O", 0.0489, 0.1466, 0.7882]]}, "structure_after_r2scan": {"lattice_angstrom": [[10.88, 0.0, 0.0], [0.0, 10.88, 0.0], [0.0, 0.0, 29.899]], "sites_fractional": [["Si", 0.983, 0.98, 0.4592], ["Si", 0.2662, 0.2761, 0.4542], ["Si", 0.9827, 0.4627, 0.4543], ["Si", 0.2758, 0.7655, 0.4582], ["Si", 0.4833, 0.9718, 0.4565], ["Si", 0.7625, 0.2714, 0.4551], ["Si", 0.4758, 0.4841, 0.4534], ["Si", 0.7879, 0.7639, 0.4528], ["Si", 0.1248, 0.3691, 0.4065], ["Si", 0.3775, 0.1234, 0.4136], ["Si", 0.1263, 0.8726, 0.4141], ["Si", 0.3754, 0.6288, 0.4088], ["Si", 0.6239, 0.3785, 0.4101], ["Si", 0.8754, 0.124, 0.4132], ["Si", 0.6283, 0.8665, 0.4118], ["Si", 0.8898, 0.6208, 0.4093], ["Si", 0.9966, 0.244, 0.3635], ["Si", 0.2497, 0.0001, 0.3664], ["Si", 0.0071, 0.7512, 0.3641], ["Si", 0.2481, 0.5029, 0.3636], ["Si", 0.4995, 0.249, 0.3651], ["Si", 0.7489, 0.0006, 0.3658], ["Si", 0.5028, 0.7496, 0.3634], ["Si", 0.7516, 0.5027, 0.3646], ["Si", 0.125, 0.125, 0.3184], ["Si", 0.375, 0.375, 0.3184], ["Si", 0.125, 0.625, 0.3184], ["Si", 0.375, 0.875, 0.3184], ["Si", 0.625, 0.125, 0.3184], ["Si", 0.875, 0.375, 0.3184], ["Si", 0.625, 0.625, 0.3184], ["Si", 0.875, 0.875, 0.3184], ["Si", 0.0, 0.0, 0.2729], ["Si", 0.25, 0.25, 0.2729], ["Si", 0.0, 0.5, 0.2729], ["Si", 0.25, 0.75, 0.2729], ["Si", 0.5, 0.0, 0.2729], ["Si", 0.75, 0.25, 0.2729], ["Si", 0.5, 0.5, 0.2729], ["Si", 0.75, 0.75, 0.2729], ["Si", 0.125, 0.375, 0.2274], ["Si", 0.375, 0.125, 0.2274], ["Si", 0.125, 0.875, 0.2274], ["Si", 0.375, 0.625, 0.2274], ["Si", 0.625, 0.375, 0.2274], ["Si", 0.875, 0.125, 0.2274], ["Si", 0.625, 0.875, 0.2274], ["Si", 0.875, 0.625, 0.2274], ["Si", 0.0, 0.25, 0.1819], ["Si", 0.25, 0.0, 0.1819], ["Si", 0.0, 0.75, 0.1819], ["Si", 0.25, 0.5, 0.1819], ["Si", 0.5, 0.25, 0.1819], ["Si", 0.75, 0.0, 0.1819], ["Si", 0.5, 0.75, 0.1819], ["Si", 0.75, 0.5, 0.1819], ["Si", 0.125, 0.125, 0.1365], ["Si", 0.375, 0.375, 0.1365], ["Si", 0.125, 0.625, 0.1365], ["Si", 0.375, 0.875, 0.1365], ["Si", 0.625, 0.125, 0.1365], ["Si", 0.875, 0.375, 0.1365], ["Si", 0.625, 0.625, 0.1365], ["Si", 0.875, 0.875, 0.1365], ["Si", 0.9968, 0.0031, 0.0904], ["Si", 0.248, 0.2542, 0.0894], ["Si", 0.0066, 0.4963, 0.0903], ["Si", 0.2477, 0.7507, 0.0911], ["Si", 0.5067, 0.9931, 0.0906], ["Si", 0.7473, 0.2529, 0.0914], ["Si", 0.4959, 0.5024, 0.0883], ["Si", 0.7454, 0.7526, 0.0899], ["Si", 0.1299, 0.3778, 0.0373], ["Si", 0.3769, 0.1218, 0.0504], ["Si", 0.1219, 0.8761, 0.0465], ["Si", 0.3694, 0.6329, 0.0413], ["Si", 0.6221, 0.3744, 0.0443], ["Si", 0.872, 0.1303, 0.0449], ["Si", 0.6255, 0.8697, 0.0376], ["Si", 0.8738, 0.623, 0.0501], ["Si", 0.9707, 0.2749, 0.9977], ["Si", 0.2654, 0.9896, 0.0054], ["Si", 0.0015, 0.7389, 0.0045], ["Si", 0.2216, 0.5423, 0.9924], ["Si", 0.5136, 0.2223, 0.0036], ["Si", 0.7323, 0.0264, 0.9972], ["Si", 0.4624, 0.7785, 0.9927], ["Si", 0.7689, 0.4877, 0.0036], ["Sc", 0.1037, 0.7203, 0.5863], ["O", 0.1774, 0.2112, 0.5971], ["Sc", 0.3072, 0.8967, 0.8308], ["O", 0.6358, 0.609, 0.6629], ["O", 0.1328, 0.7284, 0.6547], ["O", 0.222, 0.9221, 0.5898], ["O", 0.1388, 0.89, 0.796], ["O", 0.0324, 0.7703, 0.8797], ["O", 0.3033, 0.707, 0.8509], ["O", 0.2257, 0.9451, 0.7013], ["O", 0.453, 0.3344, 0.7754], ["O", 0.8764, 0.8755, 0.4707], ["Hf", 0.8302, 0.9352, 0.6119], ["O", 0.743, 0.0766, 0.8576], ["O", 0.9888, 0.3535, 0.5879], ["Sc", 0.5274, 0.3103, 0.9048], ["Sc", 0.0792, 0.0261, 0.5697], ["Hf", 0.6038, 0.0918, 0.809], ["O", 0.1101, 0.4498, 0.6966], ["Hf", 0.6833, 0.8062, 0.8197], ["O", 0.366, 0.883, 0.4747], ["O", 0.4633, 0.9155, 0.6264], ["O", 0.2465, 0.9824, 0.8797], ["O", 0.6822, 0.0396, 0.591], ["O", 0.5761, 0.6548, 0.843], ["Hf", 0.3665, 0.2365, 0.6033], ["O", 0.5066, 0.5596, 0.5919], ["Hf", 0.8176, 0.874, 0.7261], ["O", 0.2049, 0.3727, 0.7845], ["O", 0.2597, 0.5428, 0.9375], ["O", 0.5083, 0.5453, 0.5029], ["O", 0.9519, 0.0815, 0.6185], ["Hf", 0.3176, 0.2564, 0.82], ["Hf", 0.6369, 0.6411, 0.5437], ["O", 0.7398, 0.7745, 0.888], ["O", 0.4135, 0.0986, 0.5672], ["Hf", 0.7075, 0.5862, 0.8973], ["O", 0.974, 0.872, 0.5774], ["O", 0.8493, 0.6381, 0.8151], ["O", 0.4147, 0.7314, 0.6817], ["Hf", 0.1502, 0.3674, 0.5521], ["O", 0.8732, 0.387, 0.9871], ["O", 0.538, 0.0052, 0.5054], ["O", 0.853, 0.817, 0.6621], ["Hf", 0.1436, 0.1097, 0.9064], ["O", 0.7302, 0.0141, 0.679], ["O", 0.9389, 0.796, 0.9597], ["Sc", 0.598, 0.1447, 0.5447], ["O", 0.3708, 0.3814, 0.4666], ["O", 0.3637, 0.8905, 0.9845], ["O", 0.8869, 0.5725, 0.6893], ["Hf", 0.3987, 0.6091, 0.897], ["O", 0.9916, 0.2143, 0.9473], ["Hf", 0.4868, 0.2785, 0.7134], ["O", 0.8607, 0.3811, 0.4708], ["O", 0.041, 0.0316, 0.5052], ["Sc", 0.2546, 0.5518, 0.8045], ["O", 0.253, 0.6975, 0.5063], ["Sc", 0.6003, 0.4321, 0.6295], ["Sc", 0.5689, 0.0622, 0.6439], ["Hf", 0.5426, 0.4858, 0.809], ["O", 0.4772, 0.7196, 0.9425], ["O", 0.2259, 0.2452, 0.8768], ["O", 0.1339, 0.1879, 0.7033], ["O", 0.0973, 0.6325, 0.9816], ["Sc", 0.503, 0.5918, 0.7134], ["O", 0.6376, 0.4956, 0.7513], ["Hf", 0.3508, 0.5882, 0.5533], ["O", 0.5539, 0.2728, 0.5958], ["O", 0.911, 0.2724, 0.8572], ["O", 0.4173, 0.5868, 0.7724], ["O", 0.6156, 0.1182, 0.9881], ["Hf", 0.2869, 0.8435, 0.6538], ["O", 0.1959, 0.0673, 0.967], ["Hf", 0.145, 0.039, 0.7499], ["O", 0.5294, 0.9228, 0.8234], ["Sc", 0.8068, 0.6463, 0.635], ["O", 0.1934, 0.2559, 0.5012], ["O", 0.7174, 0.571, 0.9632], ["O", 0.0773, 0.5554, 0.8429], ["O", 0.7279, 0.9672, 0.7778], ["O", 0.5427, 0.4948, 0.9068], ["O", 0.2948, 0.0929, 0.7882], ["Hf", 0.9017, 0.4484, 0.8381], ["O", 0.8798, 0.8765, 0.8274], ["Hf", 0.0197, 0.7378, 0.81], ["O", 0.94, 0.008, 0.7431], ["O", 0.7732, 0.1956, 0.7828], ["Hf", 0.8306, 0.1814, 0.9072], ["O", 0.696, 0.745, 0.7537], ["O", 0.948, 0.6242, 0.591], ["O", 0.7987, 0.0105, 0.947], ["Hf", 0.7645, 0.1719, 0.717], ["O", 0.7031, 0.7656, 0.5944], ["O", 0.9275, 0.4376, 0.7709], ["Sc", 0.9009, 0.4822, 0.5552], ["O", 0.3336, 0.3904, 0.5671], ["O", 0.4598, 0.4346, 0.6773], ["Hf", 0.8956, 0.0732, 0.811], ["Hf", 0.8889, 0.8777, 0.9019], ["O", 0.7342, 0.5082, 0.5827], ["O", 0.1415, 0.6461, 0.7637], ["Hf", 0.0616, 0.6229, 0.7036], ["Sc", 0.8023, 0.5803, 0.7503], ["O", 0.7031, 0.225, 0.5014], ["O", 0.4157, 0.1689, 0.6644], ["O", 0.7539, 0.6805, 0.4969], ["O", 0.943, 0.7458, 0.7441], ["O", 0.174, 0.5491, 0.5704], ["Sc", 0.0289, 0.2332, 0.6454], ["O", 0.4936, 0.2054, 0.8473], ["O", 0.4427, 0.2728, 0.96], ["O", 0.7122, 0.4519, 0.8435], ["O", 0.0386, 0.4784, 0.5055], ["O", 0.8935, 0.5368, 0.8998], ["Sc", 0.3956, 0.911, 0.5558], ["Sc", 0.0606, 0.6111, 0.9073], ["O", 0.4991, 0.7602, 0.5476], ["O", 0.6523, 0.2813, 0.6806], ["O", 0.3776, 0.4556, 0.8482], ["O", 0.9102, 0.2643, 0.6968], ["O", 0.3235, 0.7206, 0.5982], ["Sc", 0.5214, 0.729, 0.6247], ["Hf", 0.061, 0.3253, 0.7436], ["O", 0.5731, 0.1318, 0.7419], ["O", 0.9775, 0.0417, 0.8809], ["O", 0.6963, 0.2851, 0.9216], ["O", 0.0458, 0.1708, 0.7887]]}, "definitions": "The barrier for holes is the channel's valence edge less the insulator's, and that for electrons is the insulator's conduction edge less the channel's. By our own rule, the glass's valence edge passes over one filled level for every 20 anions, which in oxides usually puts it 0.2 to 0.7 eV under the highest, and with nitrogen can put it further. Its conduction edge passes over up to as many empty levels that are spread over fewer than ten atoms.", "run_times": ["r²SCAN and HSE06 on the channel's crystal in our DFT code (8 atoms): 26 s on 16 vCPUs (Intel Xeon).", "melt, quench and vibrations of the glass with PET-MAD, 6 runs (98 atoms): 1,134 to 1,281 s each on 4 vCPUs (Intel Xeon).", "r²SCAN relaxation of the glass in our DFT code, 6 runs (98 atoms): 154 to 332 s each on 16 vCPUs (AMD EPYC, Intel Xeon).", "levels of the glass in our DFT code, once with HSE06 and twice with dielectric-dependent PBE0, 6 runs (98 atoms): 350 to 711 s each on 16 vCPUs (AMD EPYC, Intel Xeon).", "melt and quench of the insulator on the channel with PET-MAD, 10 runs (216 atoms): 614 to 1,482 s each on 16 vCPUs (AMD EPYC, Intel Xeon).", "r²SCAN relaxation of the stack in our DFT code, 10 runs (216 atoms): 153 to 453 s each on 16 vCPUs (AMD EPYC, Intel Xeon)."]}